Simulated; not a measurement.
{"formula": "Mn3(BO3)2", "space_group": "Pnnm", "property": "lattice thermal conductivity", "of": {"temperature_K": 300}, "method": {"name": "the phonons' Boltzmann equation with three-phonon, four-phonon and isotope scattering but none by spins, and wave-like tunnelling between branches, on forces from r²SCAN+U", "program": "The DFT code, phono3py 4.13 and FourPhonon 1.3, with our own scripts for the force constants", "known_error": "In our test of r²SCAN near 300 K on 44 crystals that are bonded in three dimensions, it lay typically 13% above single crystals' measured values and 50% above polycrystals', and one in ten was off by a factor of 2. None of those was a metal or a magnet, or held hydrogen."}, "notes": ["The conductivity is a mean over directions, for the perfect lattice as it is at 0 K, whether or not that survives to this temperature.", "The force constants were fitted to the forces in 64 randomly displaced supercells, with Born charges found by perturbation theory with PBEsol+U, on the crystal as relaxed in that, with a U of 3.9 eV on Mn.", "The strongest bonds set the cubic forces' share, which says little of a loosely held atom.", "The carriers' medians are weighted by the heat that each mode carries, and that of the free path needn't be the product of the other two. These medians follow whichever modes still carry the heat, so more scattering can raise them.", "Branches are counted from the lowest at each wavevector.", "The phonons' mesh has 315 wavevectors, and a listed mode's share of the heat is that of all its equivalent wavevectors together. The modes nearest Γ also stand for the longer waves that the mesh misses, so their shares, and those of the lowest frequencies, depend on the mesh.", "Tunnelling between branches is in the conductivity, and is left out of the shares of the heat and of the medians.", "The grains' walls are taken to scatter every phonon. The values by axis within one grain have the bulk crystal's tunnelling.", "An element's sites are numbered in the order in which the structure lists them.", "The heat capacity and the diffusivity too are the vibrations' alone.", "Wavevectors q are in the reciprocal axes of the conventional cell.", "The remaining notes are on the crystal's structure and ground state.", "A non-collinear magnetic order, of which none was calculated, may be lower.", "In our tests on oxides of divalent Mn or Ni, the gap in r²SCAN with a U was mostly too narrow, by up to 1.8 eV.", "r²SCAN+U can choose the wrong magnetic order, or give one to a crystal that really has none."], "caution": "The crystal's structure or ground state is in some doubt; see the notes after the results.", "structure": {"cell": {"a": 4.657, "b": 5.686, "c": 8.696}, "sites": [["Mn", "2a", 0, 0, 0], ["Mn", "4f", 0, 0.5, 0.1882], ["B", "4g", 0.4606, 0.2573, 0], ["O", "4g", 0.2541, 0.682, 0], ["O", "8h", 0.1894, 0.7128, 0.3648]], "relaxed_in": "r²SCAN+U (U = 1.7 eV on Mn)", "starting_structure": "a measured one from the Crystallography Open Database"}, "values": {"conductivity_W_per_m_K": 4.2, "conductivity_by_axis_W_per_m_K": {"a": 4.3, "b": 4.4, "c": 4.0}, "isotopically_pure_conductivity_W_per_m_K": 4.4, "conductivity_in_100_nm_grains_W_per_m_K": 3.2, "conductivity_by_axis_within_one_100_nm_grain_W_per_m_K": {"a": 3.3, "b": 3.4, "c": 2.9}, "frequency_below_which_heat_is_carried_in_100_nm_grains_cm-1": {"50%": 88, "90%": 230}, "percent_of_heat_by_the_lowest_three_branches_in_100_nm_grains": 55, "lattice_thermal_diffusivity_mm2_per_s": 1.6, "isochoric_heat_capacity_MJ_per_m3_K": 2.69, "heat_carriers": {"median_free_path_nm": 21, "median_speed_km_per_s": 3.3, "median_lifetime_ps": 5.4, "percent_of_heat_capacity_that_carries_half_the_heat": 0.63}, "frequency_below_which_heat_is_carried_cm-1": {"50%": 69, "90%": 204}, "percent_of_heat_by_frequency_cm-1": {"0 to 50": 22, "50 to 100": 44, "100 to 150": 15, "150 to 200": 9, "200 to 250": 5, "250 to 300": 2, "over 300": 4}, "percent_of_heat_by_branch": {"1": 16, "2": 22, "3": 28, "4": 4, "5": 3, "6": 2, "7 to 66": 24}, "modes_that_carry_the_most_heat": [{"branch": 3, "at": "q = (0, 0, 1/5)", "equivalent_wavevectors": 2, "frequency_cm-1": 55, "speed_km_per_s": 6.8, "lifetime_ps": 22, "percent_of_heat": 5.3}, {"branch": 3, "at": "q = (0, 1/7, 0)", "equivalent_wavevectors": 2, "frequency_cm-1": 58, "speed_km_per_s": 6.8, "lifetime_ps": 18, "percent_of_heat": 4.9}, {"branch": 3, "at": "q = (1/9, 0, 0)", "equivalent_wavevectors": 2, "frequency_cm-1": 61, "speed_km_per_s": 7.5, "lifetime_ps": 15, "percent_of_heat": 4.7}, {"branch": 2, "at": "q = (1/9, 0, 1/5)", "equivalent_wavevectors": 4, "frequency_cm-1": 45, "speed_km_per_s": 3.7, "lifetime_ps": 31, "percent_of_heat": 3.9}, {"branch": 2, "at": "q = (1/9, 1/7, 0)", "equivalent_wavevectors": 4, "frequency_cm-1": 44, "speed_km_per_s": 3.7, "lifetime_ps": 26, "percent_of_heat": 3.4}, {"branch": 1, "at": "q = (1/9, 1/7, 1/5)", "equivalent_wavevectors": 8, "frequency_cm-1": 50, "speed_km_per_s": 3.4, "lifetime_ps": 14, "percent_of_heat": 2.9}, {"branch": 3, "at": "q = (0, 1/7, 1/5)", "equivalent_wavevectors": 4, "frequency_cm-1": 73, "speed_km_per_s": 5.9, "lifetime_ps": 8.2, "percent_of_heat": 2.7}, {"branch": 2, "at": "q = (0, 1/7, 1/5)", "equivalent_wavevectors": 4, "frequency_cm-1": 44, "speed_km_per_s": 3.6, "lifetime_ps": 19, "percent_of_heat": 2.4}], "heat_capacity_weighted_anharmonic_linewidth_percent_of_frequency": 2.8, "cubic_forces_at_classical_thermal_displacements_percent_of_harmonic": 14, "four_phonon_percent_of_heat_carrying_phonons_scattering": 7, "tunnelling_percent_of_conductivity": 11}, "ground_state": {"method": "r²SCAN+U", "program": "dft", "energy_above_hull_meV_per_atom": 0, "magnetic_order": "antiferromagnetic", "kind_of_order_is_decided_in_this_method": false}, "notes_on_the_results": {"notes": ["The forces are those of the antiferromagnetic state that was calculated, at 0 K. Its spins then have less symmetry than the crystal, so the fit averages the force constants over their domains, and misses the harmonic forces by 0.8%. Heat that the spins carry is left out, and so is their scattering of phonons. That scattering would lower the lattice's part, above all where the spins are disordered. In our test at 300 K, MnF₂, MnO and MnTe, and NiO and Fe₂O₃ with a U, came out at 0.7 to 1.4 times their measured conductivities, but Cr₂O₃ at 3.4 times.", "The conductivity would be 7% higher without four-phonon scattering, and unchanged in the relaxation-time approximation.", "Our own correction for the longest sound waves, which phono3py's mesh samples poorly, gives 16% of the conductivity.", "Tunnelling isn't calculated again for the mean values without four-phonon scattering, with one isotope of each element and in grains, but is held at 0.46 W/(m K).", "By the fitted force constants, the lowest optical mode at Γ is 106 cm⁻¹, moving the atoms mostly along c, with 93% of its kinetic energy on Mn (86% on Mn1); and the lowest mode of the waves that double the cell, at q = (0, 0, 1/2), is 58 cm⁻¹, moving the atoms mostly along b, with 62% of its kinetic energy on Mn (41% on Mn2 and 21% on Mn1) and 31% on O (20% on O2 and 12% on O1).", "A separate calculation of its harmonic spectrum, by frozen waves, found no imaginary mode at its own wavevectors.", "The remaining notes are on the crystal's structure and ground state.", "The magnetic order is undecided, since the lowest states are too close to rank with confidence.", "The gap depends on the order: in r²SCAN+U and on the same k-points, another state, with a net moment of 5.0 μB per formula unit, has a gap that is 0.18 eV narrower."]}, "run_times": {"this_property": ["Drawing of randomly displaced supercells: 2 s on 4 vCPUs (AMD EPYC).", "r²SCAN+U single point, 68 runs (spin-polarised): from 15 s (66 atoms, 6 k-points) to 66 s (110 atoms, 2×2×2 k-mesh) on 16 vCPUs (AMD EPYC), summing to 35 min.", "PBEsol+U single point, 2 runs (22 atoms, spin-polarised): 13 s (36 k-points) and 71 s (180 k-points) on 4 vCPUs.", "PBEsol+U relaxation (22 atoms, 36 k-points, spin-polarised, 5 steps): 21 s on 4 vCPUs (AMD EPYC 9R45).", "PBEsol+U single point with band energies, 2 runs (22 atoms, 180 k-points, spin-polarised): 55 s (bands at 99 k-points) and 1.8 min (bands at 25 k-points) on 4 vCPUs.", "PBEsol+U DFPT permittivity and Born charges with their ground state (22 atoms, 72 k-points, 192-point k-mesh for the field's response in a reduced basis, spin-polarised): 4.3 min on 16 vCPUs (AMD EPYC).", "phono3py and FourPhonon, phonon Boltzmann transport with three-phonon scattering and randomly sampled four-phonon processes, after a fit of force constants to given forces (22 atoms, 315 three-phonon q-points): 3.0 min on 16 vCPUs (AMD EPYC).", "Together these used 12 vCPU-hours."]}}